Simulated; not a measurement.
{"formula": "MgAg2Zn2Ga2", "space_group": "C2/m", "property": "relaxed structure and formation energy", "method": {"name": "r²SCAN", "program": "dft", "known_error": "On alloys and other crystals with few anions or none in our tests, it missed measured formation enthalpies by 0.05 eV per atom and volumes by 1.5% on average. Its competing phases and elements may have used any of our builds. Put on one zero, their energies agreed within 0.13 meV per atom in nine of ten, but about one magnetic run in fifty ended in another state."}, "notes": ["A learned potential took the relaxation's first steps, and DFT finished it. No distortion of lower symmetry was looked for, except any that an order of spins or orbitals brings, so the crystal may be unstable against one.", "The hull is built from a list of measured and predicted phases of these elements, in the same method. Most of those were relaxed by a learned potential and then loosely by DFT, which in a few left the potential's cell as it was.", "In our tests the cohesive energies of 22 transition metals missed by 0.4 eV per atom on average, and a compound carries its elements' errors in proportion.", "The states at the Fermi level are averaged over about 0.1 eV.", "The formation energy is relative to hcp Mg, fcc Ag, hcp Zn and α-Ga.", "Our list of phases has no other structure of this formula, so none was compared."], "structure": {"cell": {"a": 8.798, "b": 3.859, "c": 6.907, "beta": 93.54}, "sites": [["Mg", "2a", 0, 0, 0], ["Ag", "4i", 0.43, 0, 0.2983], ["Zn", "4i", 0.1436, 0, 0.4305], ["Ga", "4i", 0.2818, 0, 0.832]], "relaxed_in": "r²SCAN", "before_relaxation": {"source": "a calculated one from the Alexandria database", "space_group": "C2/m", "cell": {"a": 8.968, "b": 4.081, "c": 6.629, "beta": 94.4}, "sites": [["Mg", "2a", 0, 0, 0], ["Ag", "4i", 0.4251, 0, 0.2915], ["Zn", "4i", 0.1398, 0, 0.4305], ["Ga", "4i", 0.286, 0, 0.8374]]}}, "values": {"formation_energy_eV_per_atom": -0.024, "energy_above_hull_meV_per_atom": 71, "cohesive_energy_eV_per_atom": 2.32, "band_gap_eV": 0.0, "states_at_fermi_level_per_eV_per_atom": 0.26, "unenhanced_sommerfeld_coefficient_mJ_per_K2_per_mol_of_atoms": 0.61, "density_g_per_cm3": 7.24, "volume_Å3_per_atom": 16.72, "magnetic_order": "none", "dimensions_of_bonding": 3, "is_polar": false, "nearest_neighbours_Å": {"Ag–Zn": 2.73, "Ag–Ga": 2.74, "Mg–Ga": 2.8}, "neighbours": {"Mg": "6 Ga (2 at 2.80 and 4 at 2.91 Å), 4 Ag at 2.92 Å and 2 Zn at 3.16 Å [cuboctahedron]", "Ag": "5 Zn (1 at 2.73, 2 at 2.79 and 2 at 2.81 Å), 4 Ga (1 at 2.74, 2 at 2.79 and 1 at 3.40 Å), 2 Mg at 2.92 Å and 1 Ag at 2.98 Å", "Zn": "5 Ag (1 at 2.73, 2 at 2.79 and 2 at 2.81 Å), 3 Ga (2 at 2.75 and 1 at 2.96 Å), 3 Zn (1 at 2.76 and 2 at 2.82 Å) and 1 Mg at 3.16 Å [cuboctahedron]", "Ga": "4 Ag (1 at 2.74, 2 at 2.79 and 1 at 3.40 Å), 3 Zn (2 at 2.75 and 1 at 2.96 Å), 3 Mg (1 at 2.80 and 2 at 2.91 Å) and 2 Ga at 3.10 Å"}, "shortest_distances_of_other_pairs_Å": {"Mg–Mg": 3.86}, "lowest_mixture_of_other_formulas": [{"formula": "Ag6Zn7", "space_group": "R-3m", "share_of_atoms": 0.522, "formation_energy_eV_per_atom": -0.052, "structure_is_from": "Alexandria"}, {"formula": "Mg2Ga5", "space_group": "I4/mmm", "share_of_atoms": 0.344, "formation_energy_eV_per_atom": -0.137, "structure_is_from": "the Materials Project"}, {"formula": "MgAgGa", "space_group": "P-62m", "share_of_atoms": 0.12, "formation_energy_eV_per_atom": -0.156, "structure_is_by_analogy": true}, {"formula": "MgAgZn", "space_group": "Imma", "share_of_atoms": 0.013, "formation_energy_eV_per_atom": -0.17, "structure_is_by_analogy": true}], "energy_above_that_mixture_meV_per_atom": 71}, "notes_on_the_results": {"notes": ["No lower state came from starting with parallel spins."]}, "run_times": {"relaxation_and_ground_state": ["The learned potential PET-MAD, first guess at the structure, which DFT may not use (7 atoms): 19 s on 4 vCPUs (AMD EPYC).", "r²SCAN single point, 4 runs (7 atoms): from 12 s (100 k-points, spin-polarised) to 15 s (288 k-points, spin-polarised, light settings) on 4 vCPUs (AMD EPYC), summing to 53 s.", "r²SCAN single point (7 atoms, 784 k-points): 9 s on 16 vCPUs (AMD EPYC).", "r²SCAN relaxation, 2 runs (7 atoms): 10 s (360 k-points, 6 steps) and 16 s (784 k-points, 9 steps) on 16 vCPUs (AMD EPYC).", "r²SCAN single point with band energies (7 atoms, 400 k-points, bands at 533 k-points): 11 s on 16 vCPUs (AMD EPYC).", "Together these used 17 vCPU-minutes."]}}